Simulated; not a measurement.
{"formula": "Ba2Au3In", "space_group": "Fmmm", "property": "orbital make-up of the electronic states", "method": {"name": "r²SCAN, with Löwdin's projections of the states", "program": "our DFT code", "known_error": "In our tests on 61 crystals, our DFT code and VASP agreed within 0.05 eV on a centre and 1 point on a share nine times in ten, but another choice of orbitals often changes a share by 10 to 60% of itself, and typically moves a centre by 0.1 eV, or by 0.3 for an early metal's d and 0.7 for a metal's p."}, "notes": ["Our DFT code projects the states on free atoms' orbitals, made orthogonal by Löwdin's method, and our own script averages over energy, so counts and shares are approximate.", "A shell's centre is the mean energy of the middle 80% of its filled states, over all its element's atoms, and its marks are the means around their 10% and 90% points. Its count includes its share of the bonds, so a formally empty shell has one too.", "Energies are from the Fermi level, and states are counted down to −12 eV, or −17 for Ba 5p, In 5s and In 5p. A shell may have gaps between its marks, so its centre is a mean and needn't be a level. Weight in a distant band can pull a mark far out, and the centre too.", "Densities of states are of both spins, and are converged to about 5%, except beside narrow peaks and in dips. Those at the Fermi level are averaged over about 0.1 eV, so beside a steep edge they take in its tail.", "The rest of the states lies in shells that aren't named, such as most elements' outer s, or in no orbital, as between the atoms. Most metals' empty p shells aren't projected on, so their neighbours' counts and shares take in part of that weight.", "The empty d shell of Ba is projected on for the shares, and not for the counts.", "The d shell of Ba is wide enough to take in part of the neighbours' states, so its weight at the Fermi level can be too high.", "These states are calculated without spin–orbit coupling, which would split Au 5d, Ba 5p and In 5p."], "structure": {"cell": {"a": 8.797, "b": 9.794, "c": 16.621}, "sites": [["Ba", "8f", 0.25, 0.25, 0.25], ["Ba", "8g", 0.2397, 0, 0], ["Au", "8i", 0, 0, 0.167], ["Au", "16m", 0, 0.246, 0.4155], ["In", "8i", 0, 0, 0.3337]], "relaxed_in": "r²SCAN", "starting_structure": "a calculated one from the Alexandria database"}, "values": {"filled_shells": {"Ba 5p": {"electrons_per_atom": 6.0, "centre_eV": -13.91, "lower_mark_eV": -14.1, "upper_mark_eV": -13.7}, "Au 5d": {"electrons_per_atom": 9.8, "centre_eV": -4.38, "lower_mark_eV": -5.4, "upper_mark_eV": -3.4}, "In 5s": {"electrons_per_atom": 1.6, "centre_eV": -5.44, "lower_mark_eV": -7.1, "upper_mark_eV": -1.6}, "In 5p": {"electrons_per_atom": 2.6, "centre_eV": -2.13, "lower_mark_eV": -6.7, "upper_mark_eV": -0.2}}, "states_at_the_fermi_level_per_eV_per_atom": 0.65, "mean_states_per_eV_per_atom_in_ranges_from_the_fermi_level": {"−1.5 to 0 eV": 0.37, "−0.3 to 0 eV": 0.63, "0 to 0.3 eV": 0.62, "0 to 1.5 eV": 0.64}, "shares_at_the_fermi_level_percent": {"In 5p": 37, "Ba 5d": 33, "Au 5d": 6, "In 5s": 1, "the rest": 23}, "states_at_the_fermi_level_per_eV_per_atom_of_its_element": {"Ba 5d": 0.66, "Au 5d": 0.072, "In 5s": 0.057, "In 5p": 1.45}}, "ground_state": {"method": "r²SCAN", "program": "our DFT code", "energy_above_hull_meV_per_atom": 58, "magnetic_order": "none"}, "notes_on_the_results": {"notes": ["Within 1.5 eV of the Fermi level the density of states, per eV and atom and averaged over about 0.1 eV, is highest (0.86) at +1.00 eV. Within 1.5 eV of the Fermi level it is lowest (0.19) at −1.10 eV."]}, "run_times": {"this_property": ["Our DFT code, r²SCAN single point with density of states, 2 runs (12 atoms, 6×6×6 k-mesh, 11×11×11 k-mesh for the density of states): 43 to 63 s each on 16 vCPUs (AMD EPYC).", "Of these, the runs added for the analysis of the shells (methods run: r²SCAN) used 11 vCPU-minutes.", "Of these, the runs added for the analysis of the Fermi level (methods run: r²SCAN) used 17 vCPU-minutes.", "A calculation may also rest on runs that weren't added for it."]}}